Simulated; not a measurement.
{"title": "Diffusion of Zn through ZrB₂, by Zr vacancies", "series": ["Guests in ZrB₂, on the Zr site", "Zn in conducting borides, oxides and phosphides, on a metal's site"], "method": "Plane-wave PAW DFT in our DFT code, in a neutral periodic cell of the ideal crystal, of fixed size, at 0 K, with no zero-point energy or spin–orbit coupling. The learned potential PET-OMat-S 1.0 proposed starting structures, and gives none of the values. r²SCAN relaxed them with quicker settings: a 2×2×2 k-mesh, a smearing of 0.2 eV, coarser grids, larger cores for a host's late metals, and plane waves that fade out around 390 eV. r²SCAN's energies are single points at those structures, on a 5×5×5 mesh (interpolated from a coarser one) with that cutoff at 390 eV and a search for lower electronic and magnetic states, and are extrapolated from a smearing of 0.1 eV to none. PBEsol, RPBE and optB86b-vdW gave single points on the coarse mesh, with spin only where r²SCAN has moments and with those structures stretched to each one's own lattice, and take r²SCAN's correction for the mesh.", "search": "The potential found 9 forms and tried 52 paths between them. r²SCAN then made 10 relaxations, screened the saddles that could matter by single points, and made 5 climbing-image elastic bands, from bent starts. No saddle's vibrations were calculated. The search allows one vacancy, within 5.8 Å of the guest, and at most one host atom on a wrong site, so it leaves out clusters of vacancies. This is diffusion through the perfect lattice, while in a real film grain boundaries are often much faster.", "definitions": "The migration barrier is the highest saddle of the lowest path found on which the guest can travel without end, over the defect's lowest form. The pair has to travel as a whole, so the vacancy must also get round the guest, or leave it and come back. A binding energy is positive where the two attract. The activation energies are the highest saddle over the lone guest on its site, with and without the cost of making the vacancy, and hold at low temperature while few guests are paired. But where a vacancy costs less than the binding energy, most guests on these sites are paired in equilibrium, so the one with equilibrium vacancies counts from the pair, and equals the migration barrier. Clusters aren't allowed for. A guest that prefers another sort of site has to pay that difference too. A removed host atom goes to a reservoir at either of two limits. Each is where the host meets that pure element (hexagonal close-packed Zr; α-rhombohedral B) or, if that comes first, where the other element's vacancies cost nothing. Each method has its own limits, which are named as in r²SCAN. These are outer bounds, which ignore antisites, the host's other compounds and any that the guest would form. A relaxation volume is by how much the defect would swell the crystal at a fixed shape (which the bulk modulus also assumes), and directions are on the conventional cell's three axes.", "known_errors": "Against measurements, the main method's activation energies with equilibrium vacancies, taken at a pure element's chemical potential or midway between the two and not at these records' narrower limits, were 51% off on average (2.25 eV, and at worst 101% too high, for Mo in MoSi₂) for 10 cases in TiC, ZrC, NbC, NiAl, MoSi₂, TiSi₂, CoSi₂ and TiN, and 9 were too high. That misses our mark for the values. The other functionals erred alike. The cell's size and the search's limits explain a part. The rest, which wasn't tested, is probably that real samples are off stoichiometry, and diffuse by clusters of defects or along boundaries. So diffusion in a real film may be many decades faster. The barrier wasn't checked apart from the other terms. In tests, a final mesh 1.6 times as dense moved 9 barriers by 0.01 eV on average (0.4% of their size, and 0.03 eV at most), and 21 vacancies' formation energies by 0.03 eV on average (1.4% of their size, and 0.13 eV at most). Cells of twice the size moved 14 barriers by 0.09 eV on average (3.0% of their size, and 0.39 eV at most), and 12 vacancies' formation energies by 0.07 eV on average (2.3% of their size, and 0.29 eV at most). VASP in our DFT code's place moved 7 barriers by 0.01 eV on average (0.3% of their size, and 0.02 eV at most), and 4 vacancies' formation energies by 0.01 eV on average (0.3% of their size, and 0.02 eV at most). The search can miss a lower path or form. Of 53 routes that a test searched again, twice as hard and with other potentials, 4 ended with a saddle or a resting form over 0.1 eV lower, and 2 with one that much higher, by up to 23% of the barrier. Binding energies are less sure in proportion. The denser mesh moved 7 of them by 0.03 eV on average (9% of their size, and 0.06 eV at most), and the larger cells moved 10 by 0.04 eV (10%, and 0.14 eV at most).", "doubts": ["Some of these results are doubtful; see the notes after them."], "host": {"name": "ZrB₂", "structure": "AlB₂ type", "space_group": "P6/mmm (191)", "r²SCAN lattice constants, Å": [3.168, 3.168, 3.551], "r²SCAN bulk modulus, GPa": 243, "supercell": "192 sites, at least 12.67 Å from their images", "formation energy, eV per atom": {"r²SCAN": -1.07, "PBEsol": -1.08, "RPBE": -1.0, "optB86b-vdW": -1.05}, "r²SCAN mean Bader charges, e": {"Zr": 1.65, "B": -0.83}, "r²SCAN chemical potentials, in eV from the pure elements'": {"Zr-rich": {"Zr": 0.0, "B": -1.6}, "B-rich": {"Zr": -3.2, "B": 0.0}}}, "values": {"migration barrier, eV": {"r²SCAN": 4.42, "PBEsol": 4.59, "RPBE": 4.34, "optB86b-vdW": 4.43}, "vacancy's formation energy, eV": {"against pure Zr": {"r²SCAN": 5.22, "PBEsol": 5.71, "RPBE": 5.01, "optB86b-vdW": 5.39}, "Zr-rich": {"r²SCAN": 5.22, "PBEsol": 5.71, "RPBE": 5.01, "optB86b-vdW": 5.39}, "B-rich": {"r²SCAN": 2.02, "PBEsol": 2.47, "RPBE": 2.02, "optB86b-vdW": 2.24}}, "activation energy with equilibrium vacancies, eV": {"Zr-rich": {"r²SCAN": 9.8, "PBEsol": 10.45, "RPBE": 9.5, "optB86b-vdW": 9.97}, "B-rich": {"r²SCAN": 6.6, "PBEsol": 7.2, "RPBE": 6.51, "optB86b-vdW": 6.81}}, "binding energy of the lowest pair, eV": {"r²SCAN": -0.15, "PBEsol": -0.15, "RPBE": -0.15, "optB86b-vdW": -0.14}, "activation energy at a fixed concentration of vacancies, eV": {"r²SCAN": 4.57, "PBEsol": 4.74, "RPBE": 4.49, "optB86b-vdW": 4.58}, "r²SCAN binding energy of a pair 5.49 Å apart, partly with the quicker settings, eV": -0.36, "the path's highest hop that moves the guest": {"in which": "the guest moves 1.6 Å", "its top over the lowest pair, eV": {"r²SCAN": 0.02, "PBEsol": 0.13, "RPBE": 0.09, "optB86b-vdW": 0.08}}, "directions": "That barrier is for travel within the (0 0 1) plane or any equivalent. A vacancy that goes further than 5.8 Å from the guest wasn't tried, and might open more directions at that barrier.", "migration barrier in all three dimensions (an upper bound), eV": {"r²SCAN": 8.23, "PBEsol": 8.4, "RPBE": 7.86, "optB86b-vdW": 8.2}, "agreement": "r²SCAN, PBEsol, RPBE and optB86b-vdW put the migration barrier from 4.34 to 4.59 eV, a spread of 6% of r²SCAN's value."}, "rates": {"about": "Each is log₁₀ of a rate in s⁻¹, as ν exp(−E/kT) with that functional's energy. ν is 4.9 THz, the frequency in a sine-shaped well of the limiting hop's r²SCAN height, length and mass. That leaves out the entropy and the number of equivalent hops, which can add two or more decades, and an error of 0.1 eV is 0.75 decades at 400 °C.", "one pair's passages over the highest saddle": {"100 °C": {"r²SCAN": -47.0, "PBEsol": -49.3, "RPBE": -46.0, "optB86b-vdW": -47.2}, "400 °C": {"r²SCAN": -20.4, "PBEsol": -21.7, "RPBE": -19.8, "optB86b-vdW": -20.5}, "800 °C": {"r²SCAN": -8.1, "PBEsol": -8.8, "RPBE": -7.7, "optB86b-vdW": -8.1}}}, "the lowest form, in r²SCAN": {"form": "The guest lies off the sites, 0.78 Å from the nearest. Empty sites: Zr (0.8 Å from the guest), Zr (2.4 Å from the guest).", "guest's nearest atoms' distances, Å": {"B": [2.18, 2.19, 2.19, 2.19, 2.65, 2.65, 2.65, 2.65], "Zr": [2.83, 2.83]}, "guest's Bader charge, e": 0.67, "guest's Bader volume, Å³": 11.5, "guest's moment, μB": 0.0, "relaxation volume, Å³": -4.3, "atoms around the guest (x y z from it, Å)": "B 1.20 -0.25 1.81; B -0.38 -1.16 1.81; B 1.20 -0.25 -1.81; B -0.38 -1.16 -1.81; B -1.95 -0.23 1.78; B -1.95 -0.23 -1.78; B 1.17 1.57 1.78; B 1.17 1.57 -1.78; Zr -1.94 -2.06 0.00; Zr 2.75 0.65 0.00; B -0.39 2.48 1.77; B -0.39 2.48 -1.78; B -1.95 1.58 1.78; B -1.95 1.58 -1.78; B 2.75 -1.16 1.77; B 2.75 -1.16 -1.77; B -0.37 -2.96 -1.77; B -0.37 -2.96 1.77"}, "the highest saddle, in r²SCAN": {"on a hop in which": "an atom of Zr moves 3.1 Å", "that atom's nearest atoms' distances, Å": {"B": [2.17, 2.17, 2.41, 2.42, 2.67, 2.67, 2.67, 2.67], "Zn": [2.7]}, "guest's nearest atoms' distances, Å": {"B": [2.26, 2.26, 2.41, 2.41, 2.42, 2.42, 2.77, 2.77, 2.78, 2.78], "Zr": [2.7, 2.76, 2.77]}, "guest's Bader charge, e": 0.48, "guest's Bader volume, Å³": 10.9, "guest's moment, μB": 0.0, "relaxation volume, Å³": -0.2, "atoms around the guest (x y z from it, Å)": "B 1.17 0.67 -1.81; B 1.17 0.67 1.82; B -0.42 1.55 -1.80; B -0.42 1.55 1.81; B 1.13 -1.15 -1.80; B 1.13 -1.15 1.81; Zr -2.34 -1.36 0.00; Zr 1.17 2.50 0.00; Zr 2.76 -0.25 0.00; B -2.02 0.58 -1.80; B -2.02 0.58 1.81; B -0.50 -2.05 -1.80; B -0.50 -2.05 1.81; Zr -2.00 2.35 0.00; Zr 1.04 -2.92 0.00; B -2.02 -1.17 -2.14; B -2.02 -1.17 2.15"}, "path": {"about": "Energies here are r²SCAN's with the quicker settings, over form A, which is the lowest with the final ones. These hops can be repeated without end, and each round advances the guest by 1.58 Å along [1 1 0] on average.", "forms": {"A": {"energy, eV": 0.0, "form": "The guest lies off the sites, 0.78 Å from the nearest. Empty sites: Zr (0.8 Å from the guest), Zr (2.4 Å from the guest)."}}, "hops": [{"from": "A", "to": "A", "in which": "an atom of Zr moves 3.1 Å", "top, eV": 4.43}, {"from": "A", "to": "A", "in which": "the guest moves 1.6 Å", "top, eV": 0.03}]}, "notes_on_the_results": {"doubts": ["In r²SCAN the guest and a vacancy on the Zr sites still repel by 0.36 eV when 5.49 Å apart. If that comes from the cell's size, that site's solution, binding and activation energies are off by up to as much."]}, "run_times": ["r²SCAN relaxation of the perfect supercell, in our DFT code (192 atoms): 78 s on 16 vCPUs (AMD EPYC).", "r²SCAN single points at the full cutoff, on the fine mesh with a search for lower electronic states, and on the coarse mesh, in our DFT code, 2 runs (191 to 192 atoms): 706 to 953 s each on 16 vCPUs (AMD EPYC, Intel Xeon).", "single points in PBEsol, RPBE, optB86b-vdW, in our DFT code, 2 runs (191 to 192 atoms): 275 to 293 s each on 8 vCPUs (AMD EPYC, Intel Xeon).", "relaxations of a reference crystal or molecule in each functional, in our DFT code, 8 runs (2 to 36 atoms): 5 to 49 s each on 8 vCPUs (AMD EPYC).", "a search for forms and paths with the learned potential PET-OMat-S 1.0, which only proposes structures (191 atoms): 1,600 s on 8 vCPUs (AMD EPYC).", "a stretch of the search for the lowest path, which is many r²SCAN relaxations and elastic bands, in our DFT code (191 atoms): 164 s on one H100.", "r²SCAN single points at the full cutoff, on the fine mesh with a search for lower electronic states, and on the coarse mesh, in our DFT code, 6 runs (191 to 192 atoms): 30 to 40 s each on one H100.", "single points in PBEsol, RPBE, optB86b-vdW, in our DFT code, 2 runs (191 to 192 atoms): 16 to 29 s each on one H100.", "a search for single sites' forms with the learned potential PET-OMat-S 1.0, which only proposes structures, 2 runs (191 to 192 atoms): 184 to 496 s each on 4 vCPUs (AMD EPYC, Intel Xeon).", "r²SCAN relaxations of one site, in our DFT code, 2 runs (191 to 192 atoms): 77 to 142 s each on 8 vCPUs (AMD EPYC, Intel Xeon 6975P-C)."]}